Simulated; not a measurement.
{"formula": "PrNi9Si2", "space_group": "I4_1/amd", "property": "orbital make-up of the electronic states", "method": {"name": "r²SCAN, with Löwdin's projections of the states", "program": "our DFT code", "known_error": "In our tests on 61 crystals, our DFT code and VASP agreed within 0.05 eV on a centre and 1 point on a share nine times in ten, but another choice of orbitals often changes a share by 10 to 60% of itself, and typically moves a centre by 0.1 eV, or by 0.3 for an early metal's d and 0.7 for a metal's p."}, "notes": ["Our DFT code projects the states on free atoms' orbitals, made orthogonal by Löwdin's method, and our own script averages over energy, so counts and shares are approximate.", "A shell's centre is the mean energy of the middle 80% of its filled states, over all its element's atoms, and its marks are the means around their 10% and 90% points. Its count includes its share of the bonds, so a formally empty shell has one too.", "Energies are from the Fermi level, and states are counted down to −12 eV, or −17 for Pr 5d and Si 3p. A shell may have gaps between its marks, so its centre is a mean and needn't be a level. Weight in a distant band can pull a mark far out, and the centre too.", "Densities of states are of both spins, and are converged to about 5%, except beside narrow peaks and in dips. Those at the Fermi level are averaged over about 0.1 eV, so beside a steep edge they take in its tail.", "The rest of the states lies in shells that aren't named, such as most elements' outer s, or in no orbital, as between the atoms. Most metals' empty p shells aren't projected on, so their neighbours' counts and shares take in part of that weight.", "The d shell of Pr is wide enough to take in part of the neighbours' states, so its weight in the filled states and at the Fermi level can be too high.", "The remaining notes are on the crystal's structure and ground state.", "Pr is calculated as trivalent, with its 4f electrons held in the core, so their moment and levels are left out. Its PAW file is pslibrary's, regenerated with an added f projector that was set by agreement with VASP."], "values": {"filled_shells": {"Pr 5d": {"electrons_per_atom": 2.4, "centre_eV": -2.85, "lower_mark_eV": -6.0, "upper_mark_eV": -0.8}, "Ni 3d": {"electrons_per_atom": 8.9, "centre_eV": -1.97, "lower_mark_eV": -3.8, "upper_mark_eV": -0.5}, "Si 3p": {"electrons_per_atom": 3.1, "centre_eV": -4.75, "lower_mark_eV": -6.8, "upper_mark_eV": -1.8}}, "states_at_the_fermi_level_per_eV_per_atom": 0.58, "mean_states_per_eV_per_atom_in_ranges_from_the_fermi_level": {"−1.5 to 0 eV": 1.88, "−0.3 to 0 eV": 1.12, "0 to 0.3 eV": 0.44, "0 to 1.5 eV": 0.54}, "shares_at_the_fermi_level_percent": {"Ni 3d": 78, "Si 3p": 5, "Pr 5d": 4, "the rest": 13}, "states_at_the_fermi_level_per_eV_per_atom_of_its_element": {"Pr 5d": 0.28, "Ni 3d": 0.61, "Si 3p": 0.17}}, "structure": {"origin_choice": 2, "cell": {"a": 9.744, "c": 6.175}, "sites": [["Pr", "4a", 0, 0.75, 0.125], ["Ni", "4b", 0, 0.25, 0.375], ["Ni", "32i", 0.1251, 0.0462, 0.1894], ["Si", "8d", 0, 0, 0.5]], "relaxed_in": "r²SCAN", "starting_structure": "a calculated one from the Materials Project"}, "ground_state": {"method": "r²SCAN", "program": "our DFT code", "energy_above_hull_meV_per_atom": 0, "magnetic_order_without_4f_moments": "none"}, "notes_on_the_results": {"notes": ["Within 1.5 eV of the Fermi level the density of states, per eV and atom and averaged over about 0.1 eV, is highest (2.49) at −1.10 eV. Within 1.5 eV of the Fermi level it is lowest (0.42) at +0.20 eV."]}, "run_times": {"this_property": ["Our DFT code, r²SCAN single point with density of states (24 atoms, 7×7×7 k-mesh, 13×13×13 k-mesh for the density of states): 1.7 min on 16 vCPUs (AMD EPYC)."]}}